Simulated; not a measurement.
{"series": "Core levels after a step on several surfaces: Si₂Cl₆ dissociates at its bond to SiCl₃", "what_changes": "the surface", "about": "These values are gathered from the members' own records, and the series may have further members that aren't given here. A pair of members is compared in the methods that have both. The methods disagree on it if two put it in opposite orders, each by more than any stated margin, and it's otherwise too close to tell if one is within that margin. Signs are counted likewise. A percentage is null where the mean size is within the margin. Agreement between methods doesn't show that they're right.", "quantities": [{"quantity": "Si 2p3/2 binding energy from the Fermi level, in eV", "methods_and_checks": ["Plane-wave PAW DFT in VASP 6.6.1, as the difference of total energies with and without a core hole, corrected on a surface for the hole's periodic images. Each functional takes the same structure, which r²SCAN+rVV10 in our DFT code relaxed, mostly from a learned potential's proposal. Each element's binding energies are tied to one measured line, so the functionals' agreement on their size shows little, and it's their changes between members that test them. The runs have a frozen core, and on our test molecules r²SCAN's 2p shifts of Al, Si, P and S were on average 6 to 7% larger than all-electron PySCF's, by up to 0.6 eV, and some metals' were off by as large a share or more. A small shift whose initial- and final-state parts nearly cancel can be off by a larger one. A member with unlike atoms of an element gives the sort that its note names. Unless the quantity names an element, that atom can be of another element from one member to the next, as the one that binds comes first. Outside metals each face has its own zero, its vacuum level, so a change of binding energy between faces includes that of their potentials, and spectra wouldn't show it as it stands. Members can differ in their site and coverage, and their own records have the known errors."], "members": [{"member": "Mo(110), with half a layer of O in threefold hollows (2×1)", "note": "2p3/2 of Si in Cl3Si, bonded to 3 Cl, and to O of the surface; its sort is unchecked against measurements", "r²SCAN": 103.42, "RPBE": 103.2, "PBEsol": 103.15}, {"member": "Ru(0001), with a quarter layer of O in hcp hollows (2×2)", "note": "2p3/2 of Si in Cl3Si, bonded to 3 Cl, and to 2 Ru of the surface; its sort is unchecked against measurements", "r²SCAN": 101.65, "RPBE": 101.57, "PBEsol": 101.58}, {"member": "W(110), with half a layer of O in threefold hollows (2×1)", "note": "2p3/2 of Si in Cl3Si, bonded to 3 Cl, and to W of the surface; its sort is unchecked against measurements", "r²SCAN": 101.25, "RPBE": 101.19, "PBEsol": 101.22}, {"member": "bare TiN(100)", "note": "2p3/2 of Si in Cl3Si, bonded to 3 Cl, and to Ti of the surface; its sort is unchecked against measurements", "r²SCAN": 101.96, "RPBE": 101.83, "PBEsol": 101.85}], "agreement": {"margin": 0.1, "all methods": {"on_each_member's_sign": {"agree": 4, "disagree": 0}, "on_each_pair's_order": {"agree": 6, "disagree": 0}}, "RPBE against r²SCAN": {"on_each_member's_sign": {"agree": 4, "disagree": 0}, "on_each_pair's_order": {"agree": 6, "disagree": 0}, "mean_difference": -0.123, "mean_absolute_difference_as_percent_of_the_mean_size": 0.1, "mean_absolute_difference_in_changes_between_members_as_percent_of_their_mean_size": 7.8}, "PBEsol against r²SCAN": {"on_each_member's_sign": {"agree": 4, "disagree": 0}, "on_each_pair's_order": {"agree": 6, "disagree": 0}, "mean_difference": -0.12, "mean_absolute_difference_as_percent_of_the_mean_size": 0.1, "mean_absolute_difference_in_changes_between_members_as_percent_of_their_mean_size": 11.1}}}, {"quantity": "Cl 2p3/2 binding energy from the Fermi level, in eV", "methods_and_checks": ["Plane-wave PAW DFT in VASP 6.6.1, as the difference of total energies with and without a core hole, corrected on a surface for the hole's periodic images. Each functional takes the same structure, which r²SCAN+rVV10 in our DFT code relaxed, mostly from a learned potential's proposal. Each element's binding energies are tied to one measured line, so the functionals' agreement on their size shows little, and it's their changes between members that test them. The runs have a frozen core, and on our test molecules r²SCAN's 2p shifts of Al, Si, P and S were on average 6 to 7% larger than all-electron PySCF's, by up to 0.6 eV, and some metals' were off by as large a share or more. A small shift whose initial- and final-state parts nearly cancel can be off by a larger one. A member with unlike atoms of an element gives the sort that its note names. Unless the quantity names an element, that atom can be of another element from one member to the next, as the one that binds comes first. Outside metals each face has its own zero, its vacuum level, so a change of binding energy between faces includes that of their potentials, and spectra wouldn't show it as it stands. Members can differ in their site and coverage, and their own records have the known errors."], "members": [{"member": "Mo(110), with half a layer of O in threefold hollows (2×1)", "note": "2p3/2 of Cl in Cl3Si, bonded to Si; its sort is unchecked against measurements", "r²SCAN": 200.29, "RPBE": 200.25, "PBEsol": 200.18}, {"member": "Ru(0001), with a quarter layer of O in hcp hollows (2×2)", "note": "2p3/2 of Cl in Cl3Si, bonded to Si, and to Ru of the surface; its sort is unchecked against measurements", "r²SCAN": 199.43, "RPBE": 199.39, "PBEsol": 199.39}, {"member": "W(110), with half a layer of O in threefold hollows (2×1)", "note": "2p3/2 of Cl in Cl3Si, bonded to Si, and to 2 W of the surface; its sort is unchecked against measurements", "r²SCAN": 199.16, "RPBE": 199.18, "PBEsol": 199.21}, {"member": "bare TiN(100)", "note": "2p3/2 of Cl in Cl3Si, bonded to Si, and to Ti of the surface; its sort is unchecked against measurements", "r²SCAN": 199.93, "RPBE": 199.8, "PBEsol": 199.78}], "agreement": {"margin": 0.1, "all methods": {"on_each_member's_sign": {"agree": 4, "disagree": 0}, "on_each_pair's_order": {"agree": 6, "disagree": 0}}, "RPBE against r²SCAN": {"on_each_member's_sign": {"agree": 4, "disagree": 0}, "on_each_pair's_order": {"agree": 6, "disagree": 0}, "mean_difference": -0.0475, "mean_absolute_difference_as_percent_of_the_mean_size": 0.0, "mean_absolute_difference_in_changes_between_members_as_percent_of_their_mean_size": 11.6}, "PBEsol against r²SCAN": {"on_each_member's_sign": {"agree": 4, "disagree": 0}, "on_each_pair's_order": {"agree": 6, "disagree": 0}, "mean_difference": -0.0625, "mean_absolute_difference_as_percent_of_the_mean_size": 0.0, "mean_absolute_difference_in_changes_between_members_as_percent_of_their_mean_size": 17.2}}}, {"quantity": "shift from the substrate's own line, of a surface atom that the species has changed, in eV", "methods_and_checks": ["Plane-wave PAW DFT in VASP 6.6.1, as the difference of total energies with and without a core hole, corrected on a surface for the hole's periodic images. Each functional takes the same structure, which r²SCAN+rVV10 in our DFT code relaxed, mostly from a learned potential's proposal. Each element's binding energies are tied to one measured line, so the functionals' agreement on their size shows little, and it's their changes between members that test them. The runs have a frozen core, and on our test molecules r²SCAN's 2p shifts of Al, Si, P and S were on average 6 to 7% larger than all-electron PySCF's, by up to 0.6 eV, and some metals' were off by as large a share or more. A small shift whose initial- and final-state parts nearly cancel can be off by a larger one. A member with unlike atoms of an element gives the sort that its note names. Unless the quantity names an element, that atom can be of another element from one member to the next, as the one that binds comes first. Outside metals each face has its own zero, its vacuum level, so a change of binding energy between faces includes that of their potentials, and spectra wouldn't show it as it stands. Members can differ in their site and coverage, and their own records have the known errors."], "members": [{"member": "Ru(0001), with a quarter layer of O in hcp hollows (2×2)", "note": "3d5/2 of surface Ru bonded to O and 9 Ru, and to Si of the species; its sort is unchecked against measurements", "r²SCAN": 0.04, "RPBE": 0.03, "PBEsol": 0.01}, {"member": "W(110), with half a layer of O in threefold hollows (2×1)", "note": "4f7/2 of surface W bonded to 10 W, and to Si of the species; its sort is unchecked against measurements", "r²SCAN": -0.62, "RPBE": -0.57, "PBEsol": -0.57}, {"member": "bare AlN(10-10)", "note": "2p3/2 of surface Al bonded to 3 N, and to Cl of the species; its sort is unchecked against measurements", "r²SCAN": 0.47, "HSE06": 0.5, "PBEsol": 0.43}, {"member": "bare GaAs(110)", "note": "2p3/2 of surface Ga bonded to 3 As, and to Si of the species; its sort is unchecked against measurements", "r²SCAN": 0.04, "HSE06": 0.05, "PBEsol": 0.05}, {"member": "bare Ge(100), with buckled dimers (p(2×2))", "note": "3d5/2 of surface Ge bonded to 3 Ge, and to Si of the species; its sort is unchecked against measurements", "r²SCAN": 0.06, "HSE06": 0.09, "PBEsol": 0.05}, {"member": "bare InP(110)", "note": "3d5/2 of surface In bonded to 3 P, and to Si of the species; its sort is unchecked against measurements", "r²SCAN": 0.08, "HSE06": 0.1, "PBEsol": 0.08}, {"member": "bare MgO(100)", "note": "2p3/2 of surface Mg bonded to 5 O, and to Cl of the species; the mean of 2 at 0.55 and 1 at 0.92 in r²SCAN; its sort is unchecked against measurements", "r²SCAN": 0.68, "HSE06": 0.71, "PBEsol": 0.65}, {"member": "bare TiN(100)", "note": "2p3/2 of surface Ti bonded to 5 N, and to Si of the species; its sort is unchecked against measurements", "r²SCAN": 0.04, "RPBE": -0.01, "PBEsol": -0.03}, {"member": "bare rutile TiO₂(110)", "note": "2p3/2 of surface Ti bonded to 5 O, and to Cl of the species; its own record has a doubt; its sort is unchecked against measurements. Its energy was slow to settle, probably as electrons drifted into a level that the hole pulls down, so every functional's value may include some or all of that transfer.", "PBEsol": -0.09}, {"member": "bare wurtzite ZnO(10-10)", "note": "2p3/2 of surface Zn bonded to 3 O, and to Si of the species; its sort is unchecked against measurements", "r²SCAN": 0.8, "HSE06": 0.79, "PBEsol": 0.77}]}, {"quantity": "Si 2p3/2 binding energy from the clean face's vacuum level, in eV", "methods_and_checks": ["Plane-wave PAW DFT in VASP 6.6.1, as the difference of total energies with and without a core hole, corrected on a surface for the hole's periodic images. Each functional takes the same structure, which r²SCAN+rVV10 in our DFT code relaxed, mostly from a learned potential's proposal. Each element's binding energies are tied to one measured line, so the functionals' agreement on their size shows little, and it's their changes between members that test them. The runs have a frozen core, and on our test molecules r²SCAN's 2p shifts of Al, Si, P and S were on average 6 to 7% larger than all-electron PySCF's, by up to 0.6 eV, and some metals' were off by as large a share or more. A small shift whose initial- and final-state parts nearly cancel can be off by a larger one. A member with unlike atoms of an element gives the sort that its note names. Unless the quantity names an element, that atom can be of another element from one member to the next, as the one that binds comes first. Outside metals each face has its own zero, its vacuum level, so a change of binding energy between faces includes that of their potentials, and spectra wouldn't show it as it stands. Members can differ in their site and coverage, and their own records have the known errors."], "members": [{"member": "bare AlN(10-10)", "note": "2p3/2 of Si in Cl3Si, bonded to 3 Cl, and to N of the surface; its sort is unchecked against measurements", "r²SCAN": 108.35, "HSE06": 108.41, "PBEsol": 108.14}, {"member": "bare GaAs(110)", "note": "2p3/2 of Si in Cl3Si, bonded to 3 Cl, and to As of the surface; its sort is unchecked against measurements", "r²SCAN": 107.84, "HSE06": 107.91, "PBEsol": 107.58}, {"member": "bare Ge(100), with buckled dimers (p(2×2))", "note": "2p3/2 of Si in Cl3Si, bonded to 3 Cl, and to Ge of the surface; its sort is unchecked against measurements", "r²SCAN": 106.95, "HSE06": 107.0, "PBEsol": 106.77}, {"member": "bare InP(110)", "note": "2p3/2 of Si in Cl3Si, bonded to 3 Cl, and to P of the surface; its sort is unchecked against measurements", "r²SCAN": 107.94, "HSE06": 108.01, "PBEsol": 107.68}, {"member": "bare MgO(100)", "note": "2p3/2 of Si in Cl3Si, bonded to 3 Cl, and to O of the surface; its sort is unchecked against measurements", "r²SCAN": 108.24, "HSE06": 108.29, "PBEsol": 107.99}, {"member": "bare rutile TiO₂(110)", "note": "2p3/2 of Si in Cl3Si, bonded to 3 Cl, and to Ti of the surface; its own record has a doubt; its sort is unchecked against measurements", "r²SCAN": 106.99, "HSE06": 107.18, "PBEsol": 106.89}, {"member": "bare wurtzite ZnO(10-10)", "note": "2p3/2 of Si in Cl3Si, bonded to 3 Cl, and to O of the surface; its sort is unchecked against measurements", "r²SCAN": 108.67, "HSE06": 108.77, "PBEsol": 108.4}], "agreement": {"margin": 0.1, "all methods": {"on_each_member's_sign": {"agree": 7, "disagree": 0}, "on_each_pair's_order": {"agree": 19, "disagree": 0, "too_close_to_tell": 2}}, "HSE06 against r²SCAN": {"on_each_member's_sign": {"agree": 7, "disagree": 0}, "on_each_pair's_order": {"agree": 19, "disagree": 0, "too_close_to_tell": 2}, "mean_difference": 0.0843, "mean_absolute_difference_as_percent_of_the_mean_size": 0.1, "mean_absolute_difference_in_changes_between_members_as_percent_of_their_mean_size": 6.4}, "PBEsol against r²SCAN": {"on_each_member's_sign": {"agree": 7, "disagree": 0}, "on_each_pair's_order": {"agree": 19, "disagree": 0, "too_close_to_tell": 2}, "mean_difference": -0.219, "mean_absolute_difference_as_percent_of_the_mean_size": 0.2, "mean_absolute_difference_in_changes_between_members_as_percent_of_their_mean_size": 8.7}}}, {"quantity": "Cl 2p3/2 binding energy from the clean face's vacuum level, in eV", "methods_and_checks": ["Plane-wave PAW DFT in VASP 6.6.1, as the difference of total energies with and without a core hole, corrected on a surface for the hole's periodic images. Each functional takes the same structure, which r²SCAN+rVV10 in our DFT code relaxed, mostly from a learned potential's proposal. Each element's binding energies are tied to one measured line, so the functionals' agreement on their size shows little, and it's their changes between members that test them. The runs have a frozen core, and on our test molecules r²SCAN's 2p shifts of Al, Si, P and S were on average 6 to 7% larger than all-electron PySCF's, by up to 0.6 eV, and some metals' were off by as large a share or more. A small shift whose initial- and final-state parts nearly cancel can be off by a larger one. A member with unlike atoms of an element gives the sort that its note names. Unless the quantity names an element, that atom can be of another element from one member to the next, as the one that binds comes first. Outside metals each face has its own zero, its vacuum level, so a change of binding energy between faces includes that of their potentials, and spectra wouldn't show it as it stands. Members can differ in their site and coverage, and their own records have the known errors."], "members": [{"member": "bare AlN(10-10)", "note": "2p3/2 of Cl in Cl3Si, bonded to Si, and to Al of the surface; the mean of 1 at 204.80 and 1 at 205.78 in r²SCAN; its sort is unchecked against measurements", "r²SCAN": 205.29, "HSE06": 205.24, "PBEsol": 205.23}, {"member": "bare GaAs(110)", "note": "2p3/2 of Cl in Cl3Si, bonded to Si; its sort is unchecked against measurements", "r²SCAN": 204.31, "HSE06": 204.25, "PBEsol": 204.25}, {"member": "bare Ge(100), with buckled dimers (p(2×2))", "note": "2p3/2 of Cl in Cl3Si, bonded to Si; its sort is unchecked against measurements", "r²SCAN": 204.32, "HSE06": 204.27, "PBEsol": 204.25}, {"member": "bare InP(110)", "note": "2p3/2 of Cl in Cl3Si, bonded to Si; the mean of 2 at 204.37 and 4 at 205.11 in r²SCAN; its sort is unchecked against measurements", "r²SCAN": 204.86, "HSE06": 204.81, "PBEsol": 204.77}, {"member": "bare MgO(100)", "note": "2p3/2 of Cl in Cl3Si, bonded to Si, and to Mg of the surface; the mean of 2 at 203.26 and 1 at 204.97 in r²SCAN; its sort is unchecked against measurements", "r²SCAN": 203.83, "HSE06": 203.76, "PBEsol": 203.82}, {"member": "bare rutile TiO₂(110)", "note": "2p3/2 of Cl in Cl3Si, bonded to Si, and to Ti of the surface; the mean of 1 at 204.71 and 1 at 205.62 in r²SCAN; its own record has a doubt; its sort is unchecked against measurements", "r²SCAN": 205.17, "HSE06": 205.22, "PBEsol": 205.08}, {"member": "bare wurtzite ZnO(10-10)", "note": "2p3/2 of Cl in Cl3Si, bonded to Si, and to Zn of the surface; the mean of 1 at 204.86 and 1 at 205.75 in r²SCAN; its sort is unchecked against measurements", "r²SCAN": 205.3, "HSE06": 205.3, "PBEsol": 205.23}], "agreement": {"margin": 0.1, "all methods": {"on_each_member's_sign": {"agree": 7, "disagree": 0}, "on_each_pair's_order": {"agree": 17, "disagree": 0, "too_close_to_tell": 4}}, "HSE06 against r²SCAN": {"on_each_member's_sign": {"agree": 7, "disagree": 0}, "on_each_pair's_order": {"agree": 17, "disagree": 0, "too_close_to_tell": 4}, "mean_difference": -0.0329, "mean_absolute_difference_as_percent_of_the_mean_size": 0.0, "mean_absolute_difference_in_changes_between_members_as_percent_of_their_mean_size": 6.6}, "PBEsol against r²SCAN": {"on_each_member's_sign": {"agree": 7, "disagree": 0}, "on_each_pair's_order": {"agree": 19, "disagree": 0, "too_close_to_tell": 2}, "mean_difference": -0.0643, "mean_absolute_difference_as_percent_of_the_mean_size": 0.0, "mean_absolute_difference_in_changes_between_members_as_percent_of_their_mean_size": 4.3}}}]}